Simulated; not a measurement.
{"formula": "Mn3Pd3Au2", "space_group": "Cmmm", "property": "orbital make-up of the electronic states", "method": {"name": "r²SCAN, with Löwdin's projections of the states", "program": "our DFT code", "known_error": "In our tests on 61 crystals, our DFT code and VASP agreed within 0.05 eV on a centre and 1 point on a share nine times in ten, but another choice of orbitals often changes a share by 10 to 60% of itself, and typically moves a centre by 0.1 eV, or by 0.3 for an early metal's d and 0.7 for a metal's p."}, "notes": ["Our DFT code projects the states on free atoms' orbitals, made orthogonal by Löwdin's method, and our own script averages over energy, so counts and shares are approximate.", "A shell's centre is the mean energy of the middle 80% of its filled states, over all its element's atoms, and its marks are the means around their 10% and 90% points. Its count includes its share of the bonds, so a formally empty shell has one too.", "Energies are from the Fermi level, and states are counted down to −12 eV. A shell may have gaps between its marks, so its centre is a mean and needn't be a level. Weight in a distant band can pull a mark far out, and the centre too.", "Densities of states are of both spins, and are converged to about 5%, except beside narrow peaks and in dips. Those at the Fermi level are averaged over about 0.1 eV, so beside a steep edge they take in its tail.", "These states are calculated without spin–orbit coupling, which would split Au 5d.", "The remaining notes are on the crystal's structure and ground state.", "r²SCAN can give a metal moments that are too large, or that the real one lacks, and can choose the wrong order.", "r²SCAN's large moments on Mn made several metals' volumes over 5% too large in our tests."], "caution": "Some of these results are doubtful; see the notes after them.", "structure": {"cell": {"a": 7.778, "b": 7.909, "c": 4.031}, "sites": [["Mn", "2a", 0, 0, 0], ["Mn", "4j", 0, 0.2682, 0.5], ["Pd", "2b", 0.5, 0, 0], ["Pd", "4h", 0.2299, 0, 0.5], ["Au", "4e", 0.25, 0.25, 0]], "relaxed_in": "r²SCAN", "starting_structure": "a calculated one, made by putting other elements into a structure from the Materials Project or the Crystallography Open Database and relaxing it with the learned potential PET-OMat"}, "values": {"filled_shells": {"Mn 3d": {"electrons_per_atom": 5.4, "centre_eV": -3.76, "lower_mark_eV": -5.7, "upper_mark_eV": -2.0}, "Pd 4d": {"electrons_per_atom": 9.4, "centre_eV": -3.26, "lower_mark_eV": -5.6, "upper_mark_eV": -1.7}, "Au 5d": {"electrons_per_atom": 9.7, "centre_eV": -5.31, "lower_mark_eV": -6.4, "upper_mark_eV": -2.8}}, "states_at_the_fermi_level_per_eV_per_atom": 0.2, "mean_states_per_eV_per_atom_in_ranges_from_the_fermi_level": {"−1.5 to 0 eV": 0.34, "−0.3 to 0 eV": 0.17, "0 to 0.3 eV": 0.29, "0 to 1.5 eV": 0.83}, "shares_at_the_fermi_level_percent": {"Mn 3d": 20, "Pd 4d": 15, "Au 5d": 6, "the rest": 59}, "states_at_the_fermi_level_per_eV_per_atom_of_its_element": {"Mn 3d": 0.11, "Pd 4d": 0.082, "Au 5d": 0.048}}, "ground_state": {"method": "r²SCAN", "program": "our DFT code", "energy_above_hull_meV_per_atom": 12, "magnetic_order": "ferrimagnetic", "kind_of_order_is_decided_in_this_method": false}, "notes_on_the_results": {"notes": ["Within 1.5 eV of the Fermi level the density of states, per eV and atom and averaged over about 0.1 eV, is highest (1.42) at +1.40 eV. Within 1.5 eV of the Fermi level it is lowest (0.17) at −0.20 eV.", "The rest of the states lies in shells that aren't named, such as most elements' outer s, or in no orbital, as between the atoms. At the Fermi level it is so large that the named shells are a poor description. Most metals' empty p shells aren't projected on, so their neighbours' counts and shares take in part of that weight.", "The remaining notes are on the crystal's structure and ground state.", "The magnetic order is undecided, since the lowest states are too close to rank with confidence."]}, "run_times": {"this_property": ["Our DFT code, r²SCAN single point with density of states (8 atoms, 441 k-points, 2,304-point k-mesh for the density of states, spin-polarised): 61 s on 16 vCPUs (AMD EPYC)."]}}